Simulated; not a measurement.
{"material": "amorphous Sc₀.₉Si₀.₁O₁.₅₅ on 3C-SiC", "family": "amorphous insulators on silicon, germanium and other cubic channels", "design": {"channel": "3C-SiC", "host": "Sc", "guest": "Si", "share": 0.1, "nitrogen": 0}, "what": "band alignment of amorphous Sc₀.₉Si₀.₁O₁.₅₅ and 3C-SiC(001), as the mean of 8 stacks", "method": "A stack is periodic, with two abrupt interfaces on 3C-SiC(001), and has no native oxide, interlayer or hydrogen. No fixed charge is added. Both of the channel's faces end in Si. The insulator has just enough extra anions to take the electrons of the faces' cut bonds. The insulator was melted and quenched between the faces by the learned potential PET-MAD, with every mass set to 25 u, under restraints that keep the channel whole, its back bonds free of anions, the anions apart and the film unpolarised. Then r²SCAN relaxed it for up to about eight steps at one k-point, with the channel's inner planes held, and lined up the two sides by the potentials at their atoms. The insulator's edges are medians over 6 cells of the glass alone, which PET-MAD quenched and r²SCAN relaxed. They are from PBE0 with 1/ε∞ of exact exchange, in one snapshot of PET-MAD's zero-point and 300 K vibrations. The channel's edges are HSE06's at r²SCAN's lattice, with the valence edge raised as spin–orbit coupling raises r²SCAN's. The code is our DFT code, but for the channel's lattice and spin–orbit shift and the glass's ε∞, which are VASP's. VASP is version 6.6.1, in our patched build r9 for the channel, and our patched build r10 for the permittivity. Stacks and cells of the glass are tested by their structures, with limits of our own, and those that fail are left out of the means. A stack fails if no chain of bonds leads through its insulator, if it holds a molecule of N₂, or if it partly crystallised. A cell of the glass fails for either of the last two reasons, and also counts as partly crystallised if neighbouring cations' bond-order vectors q₆ overlap by over 0.5 on average. One with a bond between two anions is also run in r²SCAN on 2×2×2 k-points, and fails unless it has a gap of at least 0.5 eV there. Any that fail several tests are counted under only one. The method's own check against measurements was made without these tests. In 1 of the 6 cells of the glass that count, the conduction edge passes over a different number of empty levels in the snapshot than at rest, so its shift with the vibrations is partly a change of level. PET-MAD gives forces in two ways, as the gradient of its energy and by a quicker direct prediction, which needn't agree with it. The glass alone was quenched with the gradient. The stacks, and the glasses in the method's own check against measurements, were quenched with the direct forces. On average, the middles of the stacks' films are 83% as dense as the glass. The optical permittivity is from r²SCAN in VASP.", "check_against_measurements": {"summary": "This method failed its check, against internal photoemission from one group on 12 channels and photoemission from seven groups on silicon. Between channels, a change in the insulator's conduction edge over the channel's valence edge was 0.68 eV off (root mean square), where 0.5 was allowed and predicting no change gives 0.70. A change of insulator was 0.69 eV off for electrons, against 0.64, and 0.87 for holes, against 0.92. Without silica, both were about twice as far off as predicting no change. Against internal photoemission, the conduction edges of insulators other than silica lay 0.5 eV too low on silicon, on average, and 0.5 eV too high on germanium. Barriers for holes were 0.7 eV too high on average, and Al₂O₃'s and HfO₂'s on silicon 0.9 to 2.3 eV too high. Nine of the alloy channels weren't compared, SiGe among them. The channel's gap, which the barrier for electrons subtracts, is unchecked, as are the density, the permittivity and the bonds.", "properties": {}}, "caveats": ["The potential feels no long-range field, and it sets where the ions near the interface end up, and so the interface's dipole. Melting eight pairs again in r²SCAN moved their mean barriers by up to 0.7 eV, and the standard errors leave that out.", "A stack has a gap if r²SCAN gives it over 0.3 eV at its one k-point. The others are averaged in, and the mean is unsound if they are the majority.", "By our own rule, a cell is partly crystallised if its cations' strongest Bragg peak is over half a perfect crystal's. Glassy ones have 0.15 to 0.4 of it, and some lie between.", "The hybrid's gaps of these glasses can miss those of real films by about 2 eV either way. Silica's is 9.9 eV against a measured 8.9 (Afanas'ev and Stesmans, 2000)."], "percent_of_stacks_with_a_gap": 100.0, "channel_gap_ev": 2.221, "values": {"electron_barrier_ev": 2.765, "hole_barrier_ev": 1.056, "insulator_gap_ev": 6.042, "density_g_cm3": 3.573, "optical_permittivity": 3.965}, "standard_errors_of_sampling": {"electron_barrier_ev": 0.133, "hole_barrier_ev": 0.14, "insulator_gap_ev": 0.071, "density_g_cm3": 0.018, "optical_permittivity": 0.026}, "standard_deviation_between_stacks_ev": 0.362, "with_the_glass_edges_from": {"r2scan": {"electron_barrier_ev": 1.949, "hole_barrier_ev": 0.116}, "hse06": {"electron_barrier_ev": 2.464, "hole_barrier_ev": 0.783}, "dielectric_dependent_pbe0_at_rest": {"electron_barrier_ev": 2.841, "hole_barrier_ev": 1.19}}, "tests_of_the_structures": {"stacks": {"calculated": 10, "passed": 8, "partly_crystallised": 2}, "cells_of_the_glass": {"calculated": 6, "passed": 6}}, "definitions": "The barrier for holes is the channel's valence edge less the insulator's, and that for electrons is the insulator's conduction edge less the channel's. By our own rule, the glass's valence edge passes over one filled level for every 20 anions, which in oxides usually puts it 0.2 to 0.7 eV under the highest, and with nitrogen can put it further. Its conduction edge passes over up to as many empty levels that are spread over fewer than ten atoms.", "run_times": ["r²SCAN and HSE06 on the channel's crystal in our DFT code (8 atoms): 9 s on 16 vCPUs (AMD EPYC).", "melt and quench of the insulator on the channel with PET-MAD, 10 runs (234 atoms): 559 to 1,504 s each on 16 vCPUs (AMD EPYC, Intel Xeon).", "r²SCAN relaxation of the stack in our DFT code, 10 runs (234 atoms): 95 to 248 s each on 16 vCPUs (AMD EPYC, Intel Xeon).", "melt, quench and vibrations of the glass with PET-MAD, on its energy's gradient, 6 runs (107 atoms): 3,267 to 3,553 s each on 4 vCPUs (AMD EPYC).", "r²SCAN relaxation of the glass in our DFT code, 6 runs (107 atoms): 120 to 359 s each on 16 vCPUs (AMD EPYC, Intel Xeon).", "levels of the glass in our DFT code, once with HSE06 and twice with dielectric-dependent PBE0, 6 runs (107 atoms): 250 to 1,252 s each on 16 vCPUs (AMD EPYC, Intel Xeon)."]}